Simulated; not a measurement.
{"formula": "Ga2GeO5", "space_group": "Pnnm", "property": "surface energy and band edges", "of": {"face": "(1 0 1)", "termination": "O, with O at 0.20 Å and GaGe at 1.08 Å beneath it as cut"}, "method": {"name": "r²SCAN on a slab, with HSE06 for the band edges that are marked so", "program": "dft", "known_error": "In our tests on ten faces, ionisation energies were on average 0.4 eV off in HSE06 and 0.8 in r²SCAN, and up to 1.1 and 1.7 too low (MgO), and seven faces' affinities 0.3 and 0.4 eV off on average, and up to 0.9 and 1.2; the surface energy is untested."}, "notes": ["The band edges are the crystal's own, and leave out the face's states in the gap.", "The cut breaks 9.7 Ga–O (1.89 to 1.97 Å) bonds per nm², for the two new faces together.", "The slab is bare and stoichiometric. A learned potential (PET-OMat) chose its cut and starting positions, from which r²SCAN relaxed it, with its middle held. A reconstruction may have been missed.", "The remaining notes are on the crystal's structure and ground state.", "The gap in r²SCAN is typically 20 to 30% too narrow, by our tests."], "structure": {"cell": {"a": 8.12, "b": 8.286, "c": 5.842}, "sites": [["Ga", "4e", 0, 0, 0.2437], ["Ga", "4g", 0.1304, 0.3601, 0], ["Ge", "4g", 0.2464, 0.7511, 0], ["O", "4g", 0.0741, 0.1367, 0], ["O", "4g", 0.1003, 0.5983, 0], ["O", "4g", 0.4309, 0.638, 0], ["O", "8h", 0.2289, 0.8732, 0.2439]], "relaxed_in": "r²SCAN", "starting_structure": "a calculated one from the Materials Cloud three-dimensional crystals database, as copied in the data set Massive Atomic Diversity", "slab": {"atoms": 160, "thickness_A": 23.7, "surface_cell": {"a": 8.29, "b": 10.0, "gamma": 90.0}}}, "values": {"surface_energy_J_per_m2": 0.99, "ionisation_energy_eV": 8.08, "electron_affinity_eV": 4.79, "ionisation_energy_hse06_eV": 8.93, "electron_affinity_hse06_eV": 4.45, "gap_at_face_eV": 3.11, "filled_surface_states_above_valence_top_eV": 0.17, "tensile_surface_stress_averaged_over_directions_N_per_m": 0.8, "outer_atoms_move_out_from_slab_middle_A": {"O": 0.08}}, "ground_state": {"method": "r²SCAN", "program": "dft", "energy_above_hull_meV_per_atom": 14, "magnetic_order": "none"}, "run_times": {"this_property": ["The learned potential PET-OMat, first guess at the structure, which DFT may not use (32 atoms): 9 s on 4 vCPUs (Intel Xeon).", "The learned potential PET-OMat, screening and relaxations of candidate slabs, 3 runs (at most 128 atoms): from 1.9 min (1 face) to 10 min (12 faces) on 16 vCPUs (Intel Xeon), summing to 15 min.", "r²SCAN relaxation in a fixed cell, 6 runs (cell with vacuum): from 1.8 min (64 atoms, 6 k-points, 6 steps) to 12 min (160 atoms, 4 k-points, 4 steps) on 16 vCPUs, summing to 53 min.", "r²SCAN single point, 9 runs (cell with vacuum): from 22 s (64 atoms, 6 k-points) to 3.5 min (160 atoms, 6 k-points) on 16 vCPUs (AMD EPYC), summing to 13 min.", "r²SCAN single point, 3 runs (32 atoms): from 16 s (36 k-points) to 17 s (40 k-points) on 4 vCPUs (AMD EPYC), summing to 49 s.", "r²SCAN single point with band energies, 3 runs (cell with vacuum): from 8.2 min (96 atoms, 8 k-points, bands at 18 k-points) to 59 min (160 atoms, 6 k-points, bands at 14 k-points) on 16 vCPUs, summing to 2.0 h.", "r²SCAN single point with band energies (32 atoms, 16 k-points, bands at 1 k-point): 15 s on 4 vCPUs (AMD EPYC).", "HSE06 single point, 2 runs: 59 s (32 atoms, 16 k-points) and 1.8 h (64 atoms, 6 k-points, cell with vacuum) on 16 vCPUs (AMD EPYC).", "HSE06 single point, 2 runs (96 atoms, 4 k-points, cell with vacuum): 98 min to 2.1 h each on 32 vCPUs (AMD EPYC).", "Together these used 203 vCPU-hours.", "These runs were for 3 cuts of its faces together."]}}